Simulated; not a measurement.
{"formula": "Sn0.257Ba0.743Te", "space_group": "Fm-3m", "property": "random alloy", "of": {"alloy": "Sn1-xBaxTe", "x": 0.743}, "method": {"name": "r²SCAN+rVV10 on a special quasirandom cell of 70 atoms, at 0 K and without the entropy of mixing; the gap is HSE06's without spin–orbit coupling, self-consistent on one k-point, plus what a dense mesh adds in the end members, and with degenerate band edges averaged", "program": "The DFT code, and icet 4.0 for the arrangement", "known_error": "In our tests on seven alloys with a gap and no moments, whose interaction parameters were between 0 and 0.25 eV, those lay 0.03 eV from measured or fitted values on average, usually above."}, "notes": ["The distances are means over each shared site's 6 nearest atoms.", "The formation energy is relative to bcc Ba, grey Sn and trigonal Te."], "structure": {"cell": {"a": 6.88}, "sites": [[{"Sn": 0.257, "Ba": 0.743}, "4a", 0, 0, 0], ["Te", "4b", 0.5, 0.5, 0.5]], "relaxed_in": "r²SCAN+rVV10", "starting_structure": "one between the relaxed SnTe and BaTe, both begun in the structure of SnTe, which is a measured one from the Crystallography Open Database"}, "values": {"band_gap_eV": null, "end_members_gaps_in_this_structure_eV": {"SnTe": 0.17, "BaTe": 2.3}, "mixing_energy_meV_per_atom": 45.3, "interaction_parameter_eV_per_shared_site": 0.474, "formation_energy_eV_per_atom": -1.598, "density_g_per_cm3": 5.31, "volume_Å3_per_atom": 40.71, "volume_above_vegards_law_percent": 1.8, "mean_nearest_neighbour_distances_Å": {"Sn–Te": 3.34, "Ba–Te": 3.48}}, "ground_state": {"method": "r²SCAN+rVV10", "program": "dft", "energy_above_hull_meV_per_atom": 45}, "notes_on_the_results": {"notes": ["Its gap in HSE06 has no value. Taken as they stand, this cell's levels give 2.20 eV, but that is 0.4 eV above the line between the end members' gaps, and so small a cell probably lacks the clusters that would narrow it.", "The structure is the supercell's average, in SnTe's symmetry, and the atoms lie up to 0.32 Å from its sites. A learned potential took the relaxation's first steps, and DFT finished it."]}, "run_times": {"this_property": ["r²SCAN+rVV10 single point, 2 runs (2 atoms): 4 s (5×5×5 k-mesh, spin-polarised) and 4 s (9×9×9 k-mesh) on 4 vCPUs (AMD EPYC).", "r²SCAN+rVV10 relaxation (2 atoms, 7×7×7 k-mesh, 4 steps): 5 s on 4 vCPUs (AMD EPYC).", "r²SCAN+rVV10 single point with band energies, 3 runs (2 atoms, 7×7×7 k-mesh): from 4 s (bands at 11 k-points) to 7 s (bands at 377 k-points) on 4 vCPUs (AMD EPYC), summing to 16 s.", "r²SCAN+rVV10 single point with density of states (2 atoms, 13×13×13 k-mesh): 5 s on 4 vCPUs (AMD EPYC).", "r²SCAN+rVV10+SOC single point with density of states (2 atoms, 13×13×13 k-mesh): 10 s on 16 vCPUs (AMD EPYC).", "r²SCAN+rVV10+SOC single point with band energies (2 atoms, 13×13×13 k-mesh, bands at 9 k-points): 10 s on 4 vCPUs (AMD EPYC).", "r²SCAN+rVV10+SOC single point with band energies (2 atoms, 13×13×13 k-mesh, with a search for the band edges over many further k-points): 6 s on 16 vCPUs (AMD EPYC).", "The learned potential PET-MAD, first guess at the structure, which DFT may not use (2 atoms): 11 s on 4 vCPUs (AMD EPYC).", "r²SCAN+rVV10 single point, 4 runs (2 atoms): from 6 s (5×5×5 k-mesh, spin-polarised) to 11 s (280 k-points) on 4 vCPUs (Intel Xeon), summing to 32 s.", "r²SCAN+rVV10 relaxation, 4 runs (2 atoms): from 5 s (4×4×4 k-mesh, 2 steps) to 9 s (4×4×4 k-mesh, 6 steps) on 4 vCPUs (Intel Xeon), summing to 30 s.", "r²SCAN+rVV10 relaxation (70 atoms, 2×2×2 k-mesh, 5 steps): 3.4 min on 16 vCPUs (Intel Xeon).", "r²SCAN+rVV10 single point with band energies, 5 runs (2 atoms): from 5 s (5×5×5 k-mesh, bands at 6 k-points) to 7 s (35 k-points, bands at 4 k-points) on 4 vCPUs (Intel Xeon), summing to 32 s.", "r²SCAN+rVV10 single point with band energies (70 atoms, 1 k-point, bands at 16 k-points): 3.2 min on 16 vCPUs (Intel Xeon).", "The learned potential PET-MAD, relaxations of the shaken end members, with the choice of their supercell (70 atoms): 33 s on 4 vCPUs (AMD EPYC).", "HSE06 single point with band energies, 4 runs (2 atoms, bands at 4 k-points): from 8 s (35 k-points) to 16 s (6×6×6 k-mesh) on 16 vCPUs, summing to 45 s.", "icet and the learned potential PET-MAD, search for a special quasirandom structure, and its relaxation to start DFT from (70 atoms): 36 s on 4 vCPUs (AMD EPYC).", "r²SCAN+rVV10+SOC single point with band energies, 2 runs (2 atoms, 35 k-points, bands at 4 k-points): 8 to 11 s each on 4 vCPUs (Intel Xeon).", "HSE06 single point with unfolded bands (70 atoms, 1 k-point, bands at 3 k-points): 34 min on 32 vCPUs (Intel Xeon).", "Together these used 20 vCPU-hours.", "Of these, the runs added for a random alloy's supercell (methods run: r²SCAN+rVV10, a learned potential, HSE06, r²SCAN+rVV10+SOC) used 20 vCPU-hours.", "A calculation may also rest on runs that weren't added for it.", "Its runs, timed or not, include those on its pure end members."]}}